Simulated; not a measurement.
{"material": "ScPd₃ on 4H-SiC(0001)", "family": "contacts to silicon carbide", "design": {"semiconductor": "4H-SiC", "face": "(0001)", "contact": "ScPd3"}, "name": "ScPd₃ on 4H-SiC(0001)", "semiconductor": "4H-SiC", "semiconductor_face": "(0001)", "contact": "ScPd3", "contact_structure": "relaxed from COD 1523568", "contact_space_group": "Pm-3m", "spin": "none, so any magnetic order is left out", "terminating_element": null, "segregated_element": null, "method": "Periodic cells of alternating semiconductor and contact, each with two interfaces and its own orientation of the contact, which takes the strain. The learned potential PET-MAD chose each cell's endings and arrangement. Our DFT code then relaxed all but the semiconductor's middle in r²SCAN (PAW, 480 eV). A barrier joins r²SCAN's Fermi level to the bulk's HSE06 band edges through the electrostatic potential in that middle, with spin–orbit coupling in the valence edge. It is the named face's, and the interface energy is the mean of that face's and the opposite one's. The interface energy is against the bulk semiconductor and the strained contact, whose strain energy is the learned potential's, at the chemical potentials given, which are in the middle of any range that is left free, and against the pure element for any added atoms. That with no reservoir has each cell at the potentials that favour it least, of those that the two crystals allow. A relaxation has settled once its forces are under 0.12 eV/Å and the next step promises under 0.03 eV, or once they are under 0.35 eV/Å and two steps have gained under 0.03 eV.", "check_against_measurements": {"summary": "This method failed its comparison with measurements on such contacts. Against 8 published barriers of cleanly laid or reacted contacts on bare 6H-SiC, it was 0.39 eV off (root mean square), and 0.18 eV too high on average. Seven more, on oxygen-covered 3C-SiC, were 0.71 eV too low. Over all 15, the difference between two contacts was 0.51 eV off, which is worse than the 0.41 eV of predicting none, and had the right sign in only 12 of 23 pairs that differ by 0.2 eV or more. Most compounds, and interface energies, are unchecked. The calculated gaps are 0.11 to 0.14 eV under the measured ones in Hara's thesis (Kyoto University). So these values are this method's, and aren't known to be a real contact's.", "properties": {}}, "notes": ["on this polar face the barrier is rough, as the potential's slope in the semiconductor's middle is followed in a straight line to the face", "every interface is clean and at 0 K; the search lets the outer 3 to 4 Å of each crystal mix, which for a reactive metal can take up most or all of the contact, as that may be only 11 Å thick", "the search is short and can miss the lowest arrangement, and the barriers have no image lowering or band bending", "the k-mesh is shifted to leave out the zone's centre, so states at a band's very edge aren't sampled; a negative barrier means that the Fermi level lies in the band, and its size is rough", "VASP supplied the band edges' small steps from the k-mesh to the true extrema, and the spin–orbit shift", "the search could add or remove outer atoms, so the element that meets the contact needn't be the one that usually ends this face"], "electron_barrier_eV": 1.54, "hole_barrier_eV": 1.59, "hse06_band_gap_eV": 3.14, "interface_energy_J_per_m2": 1.38, "interface_energy_with_no_reservoir_J_per_m2": 2.17, "values_are": "means over the cells", "cells_without_a_result": 0, "barrier_standard_error_eV": 0.19, "barrier_standard_error_is": "from the 0.27 eV by which such a contact's cells usually scatter", "chemical_potentials_against_the_elements_eV": {"Si": -0.36, "C": -0.36, "Sc": -1.77, "Pd": -0.59}, "cells": [{"contact_face": "(100)", "contact_strains_percent": [-1.5, -5.2], "area_angstrom2": 73.7, "formula": "C72Pd52Sc15Si83", "electron_barrier_eV": 1.36, "hole_barrier_eV": 1.77, "interface_energy_J_per_m2": 1.17, "rough_electron_barrier_at_the_opposite_face_eV": 1.26, "k_mesh": [6, 2, 1], "largest_force_eV_per_angstrom": 0.106, "relaxation_settled": true, "thickest_mixed_layer_angstrom": 0.3, "contact_atoms": 67, "contact_atoms_over_3.6_angstrom_from_the_semiconductors": 42, "structure_from_the_learned_potential": {"lattice_angstrom": [[0.0, 5.327, 0.0], [-13.841, -2.664, 0.0], [5.003, -0.45, 36.536]], "species": ["Sc", "Sc", "Sc", "Sc", "Sc", "Pd", "Pd", "Pd", "Pd", "Pd", "Pd", "Pd", "Pd", "Pd", "Pd", "Pd", "Pd", "Pd", "Pd", "Si", "Si", "Si", "Si", "Si", "Si", "Si", "Si", "Si", "C", "C", "C", "C", "C", "C", "C", "C", "C", "Si", "Si", "Si", "Si", "Si", "Si", "Si", "Si", "Si", "C", "C", "C", "C", "C", "C", "C", "C", "C", "Si", "Si", "Si", "Si", "Si", "Si", "Si", "Si", "Si", "C", "C", "C", "C", "C", "C", "C", "C", "C", "Si", "Si", "Si", "Si", "Si", "Si", "Si", "Si", "Si", "C", "C", "C", "C", "C", "C", "C", "C", "C", "Si", "Si", "Si", "Si", "Si", "Si", "Si", "Si", "Si", "C", "C", "C", "C", "C", "C", "C", "C", "C", "Si", "Si", "Si", "Si", "Si", "Si", "Si", "Si", "Si", "C", "C", "C", "C", "C", "C", "C", "C", "C", "Si", "Si", "Si", "Si", "Si", "Si", "Si", "Si", "Si", "C", "C", "C", "C", "C", "C", "C", "C", "C", "Si", "Si", "Si", "Si", "Si", "Si", "Si", "Si", "Si", "C", "C", "C", "C", "C", "C", "C", "C", "C", "Si", "Si", "Si", "Si", "Si", "Si", "Si", "Si", "Si", "Pd", "Pd", "Pd", "Pd", "Pd", "Pd", "Pd", "Pd", "Si", "Si", "Pd", "Pd", "Pd", "Pd", "Pd", "Sc", "Sc", "Sc", "Sc", "Sc", "Pd", "Pd", "Pd", "Pd", "Pd", "Pd", "Pd", "Pd", "Pd", "Pd", "Sc", "Sc", "Sc", "Sc", "Sc", "Pd", "Pd", "Pd", "Pd", "Pd", "Pd", "Pd", "Pd", "Pd", "Pd", "Pd", "Pd", "Pd", "Pd", "Pd"], "cartesian_positions_angstrom": [[-5.147, 1.37, -13.673], [-2.387, 4.04, -13.667], [-13.47, -1.338, -13.647], [-7.894, -1.346, -13.626], [-10.675, 1.408, -13.563], [-7.905, 1.282, -13.616], [-13.469, 1.294, -13.61], [-10.688, -1.203, -13.581], [-5.14, 4.054, -13.517], [-2.406, 1.381, -13.5], [-9.046, -0.153, -11.308], [-6.223, 0.3, -11.309], [-3.419, -0.139, -11.294], [-12.47, -0.136, -11.292], [-1.448, 2.953, -11.283], [-4.255, 2.528, -11.282], [-13.59, 2.501, -11.188], [-7.971, 2.482, -11.183], [-10.781, 2.955, -11.151], [-4.947, 4.275, -9.774], [-6.103, 2.078, -9.779], [-7.462, -1.043, -9.763], [-2.738, 1.602, -9.767], [-1.593, 4.737, -9.767], [-0.207, 1.628, -9.749], [-12.035, 1.606, -9.698], [-9.514, 1.595, -9.698], [-10.758, -0.54, -9.693], [-4.629, 4.437, -7.899], [-6.145, 1.78, -7.897], [-3.06, 1.772, -7.896], [-7.691, -0.896, -7.885], [-1.545, 4.445, -7.888], [-13.837, -0.896, -7.874], [-9.234, 1.771, -7.845], [-12.301, 1.769, -7.843], [-10.766, -0.884, -7.841], [-4.606, 0.887, -7.28], [-3.084, 3.55, -7.278], [-7.682, 0.884, -7.266], [-0.009, 3.548, -7.259], [-9.226, 3.551, -7.245], [-12.302, -1.779, -7.241], [-6.153, 3.548, -7.225], [-1.536, 0.886, -7.22], [-10.765, 0.886, -7.184], [-1.537, 0.886, -5.34], [-12.304, -1.776, -5.351], [-13.847, 0.887, -5.363], [-9.224, -1.775, -5.353], [-10.765, 0.888, -5.316], [-6.151, 3.549, -5.344], [-7.684, 0.886, -5.366], [-3.08, 3.551, -5.373], [-4.61, 0.888, -5.374], [-13.842, -0.887, -4.719], [-10.765, -0.892, -4.714], [-12.31, 1.775, -4.716], [-7.687, -0.887, -4.72], [-9.22, 1.776, -4.718], [-4.612, 4.441, -4.727], [-6.147, 1.772, -4.725], [-1.543, 4.436, -4.723], [-3.078, 1.778, -4.726], [-13.841, -0.888, -2.836], [-10.765, -0.888, -2.836], [-12.303, 1.776, -2.836], [-7.69, -0.888, -2.836], [-9.227, 1.776, -2.836], [-4.614, 4.44, -2.836], [-6.152, 1.776, -2.836], [-1.538, 4.44, -2.836], [-3.076, 1.776, -2.836], [-12.303, 0.0, -2.205], [-9.227, 0.0, -2.205], [-10.765, 2.664, -2.205], [-6.152, 0.0, -2.205], [-7.69, 2.664, -2.205], [-3.076, 0.0, -2.205], [-4.614, 2.664, -2.205], [0.0, 0.0, -2.205], [-1.538, 2.664, -2.205], [-12.303, 0.0, -0.312], [-9.227, 0.0, -0.312], [-10.765, 2.664, -0.312], [-6.152, 0.0, -0.312], [-7.69, 2.664, -0.312], [-3.076, 0.0, -0.312], [-4.614, 2.664, -0.312], [0.0, 0.0, -0.312], [-1.538, 2.664, -0.312], [-13.841, -0.888, 0.312], [-10.765, -0.888, 0.312], [-12.303, 1.776, 0.312], [-7.69, -0.888, 0.312], [-9.227, 1.776, 0.312], [-4.614, 4.44, 0.312], [-6.152, 1.776, 0.312], [-1.538, 4.44, 0.312], [-3.076, 1.776, 0.312], [-13.841, -0.888, 2.199], [-10.765, -0.888, 2.199], [-12.303, 1.776, 2.199], [-7.69, -0.888, 2.199], [-9.227, 1.776, 2.199], [-4.614, 4.44, 2.199], [-6.152, 1.776, 2.199], [-1.538, 4.44, 2.199], [-3.076, 1.776, 2.199], [-1.538, 0.888, 2.83], [-12.303, -1.776, 2.83], [-13.841, 0.888, 2.83], [-9.227, -1.776, 2.83], [-10.765, 0.888, 2.83], [-6.152, 3.552, 2.83], [-7.69, 0.888, 2.83], [-3.076, 3.552, 2.83], [-4.614, 0.888, 2.83], [-1.538, 0.892, 4.723], [-12.301, -1.774, 4.726], [-13.838, 0.891, 4.722], [-9.226, -1.776, 4.73], [-10.763, 0.888, 4.728], [-6.152, 3.55, 4.73], [-7.688, 0.887, 4.732], [-3.077, 3.554, 4.723], [-4.614, 0.888, 4.729], [-13.84, -0.884, 5.342], [-10.764, -0.887, 5.352], [-12.3, 1.777, 5.347], [-7.69, -0.89, 5.356], [-9.226, 1.775, 5.355], [-4.616, 4.438, 5.351], [-6.15, 1.774, 5.356], [-1.537, 4.442, 5.339], [-3.077, 1.78, 5.344], [-1.539, 4.446, 7.225], [-13.84, -0.877, 7.232], [-3.076, 1.785, 7.235], [-12.3, 1.778, 7.24], [-10.764, -0.885, 7.248], [-4.618, 4.437, 7.248], [-9.225, 1.776, 7.252], [-7.691, -0.893, 7.253], [-6.148, 1.773, 7.256], [-3.076, 0.009, 7.847], [-13.842, -2.653, 7.846], [-1.537, 2.672, 7.853], [-10.764, 2.667, 7.87], [-12.303, 0.002, 7.87], [-9.227, -0.001, 7.878], [-7.685, 2.658, 7.881], [-6.156, -0.004, 7.879], [-4.61, 2.661, 7.88], [-0.008, 0.023, 9.73], [-3.069, 0.02, 9.731], [-1.535, 2.686, 9.762], [-10.773, 2.667, 9.78], [-9.228, -0.006, 9.793], [-7.688, 2.639, 9.794], [-6.153, -0.018, 9.795], [-12.306, 0.011, 9.793], [-4.604, 2.664, 9.813], [-1.536, 4.47, 10.368], [-12.328, 1.797, 10.39], [-4.582, -0.869, 10.401], [-0.01, 1.776, 10.426], [-3.048, 1.765, 10.432], [-10.776, -0.899, 10.444], [-9.232, 1.764, 10.454], [-7.708, -0.914, 10.458], [-6.141, 1.751, 10.47], [-7.455, 2.785, 12.39], [-1.579, 2.091, 12.459], [-9.598, -0.444, 12.501], [-6.688, 0.142, 12.501], [-4.497, 2.094, 12.51], [-12.6, -0.729, 12.556], [-10.204, 2.206, 12.612], [-1.58, 4.766, 12.69], [-4.219, -0.411, 12.734], [-12.739, 2.113, 12.735], [-5.587, 3.761, 14.559], [-8.427, 1.0, 14.608], [-13.839, 0.923, 14.65], [-3.023, 0.778, 14.654], [-11.308, -1.862, 14.733], [-8.475, 3.64, 14.729], [-11.117, 0.776, 14.783], [-2.847, 3.42, 14.789], [-0.223, 0.939, 14.805], [-5.744, 1.087, 14.853], [-1.538, 4.863, 16.736], [-12.602, -0.456, 16.782], [-7.069, -0.35, 16.733], [-4.3, 2.259, 16.764], [-9.832, 2.224, 16.76], [-4.308, -0.415, 16.793], [-1.528, 2.206, 16.746], [-9.819, -0.443, 16.762], [-7.081, 2.333, 16.744], [-12.607, 2.205, 16.807], [-2.93, 3.585, 18.843], [-0.135, 0.873, 18.834], [-8.445, 3.589, 18.845], [-5.681, 0.913, 18.82], [-11.222, 0.903, 18.828], [-2.904, 0.925, 18.824], [-0.167, 3.539, 18.828], [-8.449, 0.933, 18.826], [-5.699, 3.576, 18.827], [-11.208, -1.761, 18.834], [-1.527, 4.885, 20.878], [-12.605, -0.42, 20.903], [-7.065, -0.41, 20.882], [-4.305, 2.246, 20.924], [-9.84, 2.24, 20.91], [-4.304, -0.414, 20.878], [-1.528, 2.231, 20.91], [-9.843, -0.431, 20.885], [-7.06, 2.249, 20.925], [-12.603, 2.244, 20.894]]}, "structure_relaxed_in_r2scan": {"lattice_angstrom": [[0.0, 5.327, 0.0], [-13.841, -2.664, 0.0], [5.007, -0.436, 36.518]], "species": ["Sc", "Sc", "Sc", "Sc", "Sc", "Pd", "Pd", "Pd", "Pd", "Pd", "Pd", "Pd", "Pd", "Pd", "Pd", "Pd", "Pd", "Pd", "Pd", "Si", "Si", "Si", "Si", "Si", "Si", "Si", "Si", "Si", "C", "C", "C", "C", "C", "C", "C", "C", "C", "Si", "Si", "Si", "Si", "Si", "Si", "Si", "Si", "Si", "C", "C", "C", "C", "C", "C", "C", "C", "C", "Si", "Si", "Si", "Si", "Si", "Si", "Si", "Si", "Si", "C", "C", "C", "C", "C", "C", "C", "C", "C", "Si", "Si", "Si", "Si", "Si", "Si", "Si", "Si", "Si", "C", "C", "C", "C", "C", "C", "C", "C", "C", "Si", "Si", "Si", "Si", "Si", "Si", "Si", "Si", "Si", "C", "C", "C", "C", "C", "C", "C", "C", "C", "Si", "Si", "Si", "Si", "Si", "Si", "Si", "Si", "Si", "C", "C", "C", "C", "C", "C", "C", "C", "C", "Si", "Si", "Si", "Si", "Si", "Si", "Si", "Si", "Si", "C", "C", "C", "C", "C", "C", "C", "C", "C", "Si", "Si", "Si", "Si", "Si", "Si", "Si", "Si", "Si", "C", "C", "C", "C", "C", "C", "C", "C", "C", "Si", "Si", "Si", "Si", "Si", "Si", "Si", "Si", "Si", "Pd", "Pd", "Pd", "Pd", "Pd", "Pd", "Pd", "Pd", "Si", "Si", "Pd", "Pd", "Pd", "Pd", "Pd", "Sc", "Sc", "Sc", "Sc", "Sc", "Pd", "Pd", "Pd", "Pd", "Pd", "Pd", "Pd", "Pd", "Pd", "Pd", "Sc", "Sc", "Sc", "Sc", "Sc", "Pd", "Pd", "Pd", "Pd", "Pd", "Pd", "Pd", "Pd", "Pd", "Pd", "Pd", "Pd", "Pd", "Pd", "Pd"], "cartesian_positions_angstrom": [[-5.146, 1.347, -13.697], [-2.408, 4.021, -13.694], [-13.476, -1.349, -13.677], [-7.915, -1.346, -13.675], [-10.686, 1.359, -13.665], [-7.914, 1.282, -13.569], [-13.471, 1.285, -13.564], [-10.694, -1.245, -13.551], [-5.164, 4.023, -13.476], [-2.398, 1.361, -13.464], [-9.044, -0.13, -11.289], [-6.2, 0.295, -11.296], [-3.406, -0.133, -11.294], [-12.477, -0.126, -11.273], [-1.473, 2.954, -11.275], [-4.27, 2.531, -11.278], [-13.585, 2.513, -11.187], [-7.959, 2.509, -11.188], [-10.776, 2.942, -11.156], [-4.938, 4.286, -9.762], [-6.111, 2.086, -9.768], [-7.455, -1.036, -9.752], [-2.746, 1.616, -9.756], [-1.579, 4.749, -9.761], [-0.223, 1.627, -9.742], [-12.043, 1.62, -9.7], [-9.498, 1.615, -9.705], [-10.761, -0.578, -9.705], [-4.627, 4.438, -7.89], [-6.145, 1.786, -7.89], [-3.061, 1.774, -7.887], [-7.687, -0.893, -7.877], [-1.544, 4.45, -7.884], [-13.84, -0.894, -7.87], [-9.235, 1.768, -7.85], [-12.296, 1.768, -7.846], [-10.763, -0.878, -7.848], [-4.609, 0.889, -7.282], [-3.081, 3.553, -7.281], [-7.679, 0.887, -7.268], [-0.009, 3.55, -7.264], [-9.224, 3.551, -7.255], [-12.303, -1.776, -7.252], [-6.151, 3.552, -7.218], [-1.537, 0.888, -7.214], [-10.764, 0.887, -7.183], [-1.538, 0.887, -5.332], [-12.304, -1.775, -5.35], [-13.844, 0.888, -5.358], [-9.225, -1.776, -5.352], [-10.765, 0.888, -5.314], [-6.151, 3.551, -5.335], [-7.685, 0.888, -5.36], [-3.078, 3.552, -5.368], [-4.612, 0.888, -5.368], [-13.841, -0.885, -4.724], [-10.764, -0.893, -4.72], [-12.309, 1.778, -4.722], [-7.689, -0.886, -4.726], [-9.22, 1.778, -4.722], [-4.61, 4.442, -4.731], [-6.148, 1.772, -4.729], [-1.541, 4.435, -4.728], [-3.08, 1.778, -4.73], [-13.841, -0.888, -2.836], [-10.765, -0.888, -2.836], [-12.303, 1.776, -2.836], [-7.69, -0.888, -2.836], [-9.227, 1.776, -2.836], [-4.614, 4.44, -2.836], [-6.152, 1.776, -2.836], [-1.538, 4.44, -2.836], [-3.076, 1.776, -2.836], [-12.303, 0.0, -2.205], [-9.227, 0.0, -2.205], [-10.765, 2.664, -2.205], [-6.152, 0.0, -2.205], [-7.69, 2.664, -2.205], [-3.076, 0.0, -2.205], [-4.614, 2.664, -2.205], [0.0, 0.0, -2.205], [-1.538, 2.664, -2.205], [-12.303, 0.0, -0.312], [-9.227, 0.0, -0.312], [-10.765, 2.664, -0.312], [-6.152, 0.0, -0.312], [-7.69, 2.664, -0.312], [-3.076, 0.0, -0.312], [-4.614, 2.664, -0.312], [0.0, 0.0, -0.312], [-1.538, 2.664, -0.312], [-13.841, -0.888, 0.312], [-10.765, -0.888, 0.312], [-12.303, 1.776, 0.312], [-7.69, -0.888, 0.312], [-9.227, 1.776, 0.312], [-4.614, 4.44, 0.312], [-6.152, 1.776, 0.312], [-1.538, 4.44, 0.312], [-3.076, 1.776, 0.312], [-13.841, -0.888, 2.199], [-10.765, -0.888, 2.199], [-12.303, 1.776, 2.199], [-7.69, -0.888, 2.199], [-9.227, 1.776, 2.199], [-4.614, 4.44, 2.199], [-6.152, 1.776, 2.199], [-1.538, 4.44, 2.199], [-3.076, 1.776, 2.199], [-1.538, 0.888, 2.83], [-12.303, -1.776, 2.83], [-13.841, 0.888, 2.83], [-9.227, -1.776, 2.83], [-10.765, 0.888, 2.83], [-6.152, 3.552, 2.83], [-7.69, 0.888, 2.83], [-3.076, 3.552, 2.83], [-4.614, 0.888, 2.83], [-1.536, 0.892, 4.722], [-12.3, -1.774, 4.725], [-13.838, 0.891, 4.718], [-9.226, -1.777, 4.728], [-10.762, 0.888, 4.725], [-6.152, 3.552, 4.726], [-7.688, 0.888, 4.73], [-3.076, 3.555, 4.718], [-4.613, 0.889, 4.725], [-13.838, -0.883, 5.346], [-10.762, -0.886, 5.355], [-12.3, 1.776, 5.349], [-7.69, -0.889, 5.357], [-9.225, 1.775, 5.358], [-4.614, 4.44, 5.349], [-6.149, 1.777, 5.356], [-1.536, 4.441, 5.341], [-3.076, 1.782, 5.345], [-1.536, 4.444, 7.22], [-13.836, -0.88, 7.231], [-3.073, 1.786, 7.23], [-12.3, 1.776, 7.234], [-10.76, -0.886, 7.246], [-4.611, 4.441, 7.237], [-9.224, 1.775, 7.254], [-7.688, -0.892, 7.25], [-6.146, 1.777, 7.25], [-3.069, 0.011, 7.852], [-13.842, -2.658, 7.854], [-1.534, 2.671, 7.858], [-10.766, 2.666, 7.877], [-12.299, 0.003, 7.877], [-9.223, -0.002, 7.888], [-7.682, 2.659, 7.887], [-6.15, -0.002, 7.875], [-4.607, 2.668, 7.882], [-0.006, 0.015, 9.728], [-3.061, 0.025, 9.725], [-1.53, 2.686, 9.759], [-10.778, 2.67, 9.771], [-9.213, -0.003, 9.795], [-7.686, 2.644, 9.792], [-6.137, -0.011, 9.77], [-12.295, 0.014, 9.788], [-4.603, 2.679, 9.799], [-1.538, 4.466, 10.392], [-12.33, 1.8, 10.404], [-4.573, -0.852, 10.397], [-0.004, 1.771, 10.43], [-3.052, 1.77, 10.426], [-10.768, -0.898, 10.437], [-9.237, 1.771, 10.457], [-7.681, -0.906, 10.452], [-6.135, 1.753, 10.462], [-7.421, 2.782, 12.403], [-1.617, 2.112, 12.484], [-9.647, -0.408, 12.502], [-6.726, 0.132, 12.524], [-4.476, 2.004, 12.528], [-12.684, -0.74, 12.576], [-10.161, 2.241, 12.611], [-1.595, 4.792, 12.708], [-4.245, -0.476, 12.737], [-12.705, 2.116, 12.745], [-5.614, 3.71, 14.532], [-8.435, 0.999, 14.59], [-13.857, 0.928, 14.621], [-3.017, 0.787, 14.659], [-11.305, -1.845, 14.705], [-8.484, 3.644, 14.736], [-11.121, 0.792, 14.793], [-2.865, 3.419, 14.778], [-0.23, 0.941, 14.803], [-5.744, 1.035, 14.881], [-1.543, 4.862, 16.729], [-12.608, -0.449, 16.762], [-7.083, -0.368, 16.731], [-4.305, 2.244, 16.758], [-9.829, 2.232, 16.748], [-4.317, -0.434, 16.77], [-1.533, 2.205, 16.738], [-9.83, -0.434, 16.758], [-7.08, 2.316, 16.739], [-12.611, 2.21, 16.782], [-2.924, 3.575, 18.83], [-0.147, 0.879, 18.819], [-8.455, 3.584, 18.833], [-5.689, 0.918, 18.822], [-11.221, 0.904, 18.823], [-2.911, 0.911, 18.818], [-0.16, 3.545, 18.826], [-8.452, 0.927, 18.829], [-5.695, 3.579, 18.825], [-11.218, -1.764, 18.829], [-1.529, 4.884, 20.879], [-12.611, -0.424, 20.896], [-7.072, -0.414, 20.876], [-4.304, 2.246, 20.905], [-9.843, 2.236, 20.903], [-4.303, -0.418, 20.871], [-1.534, 2.224, 20.892], [-9.849, -0.433, 20.883], [-7.068, 2.25, 20.908], [-12.606, 2.24, 20.891]]}}, {"contact_face": "(110)", "contact_strains_percent": [3.2, -5.2], "area_angstrom2": 65.5, "formula": "C64Pd41Sc12Si72", "electron_barrier_eV": 1.73, "hole_barrier_eV": 1.41, "interface_energy_J_per_m2": 1.6, "rough_electron_barrier_at_the_opposite_face_eV": 1.58, "k_mesh": [6, 2, 1], "largest_force_eV_per_angstrom": 0.051, "relaxation_settled": true, "thickest_mixed_layer_angstrom": 0.2, "contact_atoms": 53, "contact_atoms_over_3.6_angstrom_from_the_semiconductors": 31, "structure_from_the_learned_potential": {"lattice_angstrom": [[0.0, 5.327, 0.0], [-12.303, 0.0, 0.0], [4.091, 3.182, 35.019]], "species": ["Pd", "Pd", "Pd", "Pd", "Pd", "Pd", "Sc", "Sc", "Sc", "Pd", "Pd", "Pd", "Pd", "Pd", "Pd", "Pd", "Pd", "Pd", "Si", "Si", "Si", "Si", "Si", "Si", "Si", "C", "C", "C", "C", "C", "C", "C", "C", "Si", "Si", "Si", "Si", "Si", "Si", "Si", "Si", "C", "C", "C", "C", "C", "C", "C", "C", "Si", "Si", "Si", "Si", "Si", "Si", "Si", "Si", "C", "C", "C", "C", "C", "C", "C", "C", "Si", "Si", "Si", "Si", "Si", "Si", "Si", "Si", "C", "C", "C", "C", "C", "C", "C", "C", "Si", "Si", "Si", "Si", "Si", "Si", "Si", "Si", "C", "C", "C", "C", "C", "C", "C", "C", "Si", "Si", "Si", "Si", "Si", "Si", "Si", "Si", "C", "C", "C", "C", "C", "C", "C", "C", "Si", "Si", "Si", "Si", "Si", "Si", "Si", "Si", "C", "C", "C", "C", "C", "C", "C", "C", "Si", "Si", "Si", "Si", "Si", "Si", "Si", "Si", "C", "C", "C", "C", "C", "C", "C", "C", "Si", "Si", "Si", "Si", "Si", "Si", "Si", "Si", "Pd", "Pd", "Pd", "Pd", "Pd", "Si", "Pd", "Pd", "Sc", "Pd", "Sc", "Sc", "Pd", "Pd", "Pd", "Pd", "Pd", "Pd", "Sc", "Sc", "Sc", "Pd", "Pd", "Pd", "Pd", "Pd", "Pd", "Pd", "Pd", "Pd", "Sc", "Sc", "Sc", "Pd", "Pd", "Pd"], "cartesian_positions_angstrom": [[0.004, 0.871, -14.153], [0.003, 3.529, -14.099], [-8.222, 0.866, -13.953], [-4.085, 0.87, -13.954], [-8.261, 3.523, -13.898], [-4.045, 3.528, -13.881], [-10.368, 4.92, -12.746], [-1.928, 4.925, -12.744], [-6.152, 4.794, -12.589], [-10.481, 2.12, -12.537], [-6.156, 2.254, -12.458], [-1.817, 2.122, -12.532], [-4.191, 0.892, -11.151], [-8.116, 0.884, -11.149], [-12.303, 3.718, -11.171], [-8.827, 3.508, -11.014], [-3.468, 3.517, -11.01], [-0.007, 1.231, -10.006], [-6.152, 1.677, -9.896], [-2.475, 1.703, -9.74], [-9.832, 1.701, -9.74], [-10.653, 4.624, -9.758], [-1.642, 4.626, -9.753], [-7.324, 4.537, -9.647], [-4.978, 4.54, -9.648], [-6.154, 1.795, -7.934], [-3.016, 1.776, -7.886], [-9.29, 1.778, -7.887], [-10.752, 4.433, -7.872], [-1.553, 4.433, -7.87], [-12.303, 1.733, -7.839], [-4.621, 4.452, -7.824], [-7.683, 4.451, -7.825], [-12.304, 3.51, -7.308], [-7.714, 0.917, -7.277], [-4.592, 0.918, -7.277], [-3.07, 3.544, -7.253], [-9.235, 3.545, -7.252], [-1.51, 0.876, -7.207], [-10.793, 0.875, -7.207], [-6.152, 3.552, -7.214], [-12.303, 3.545, -5.377], [-1.539, 0.879, -5.325], [-9.227, 3.55, -5.355], [-10.764, 0.878, -5.326], [-6.151, 3.549, -5.338], [-7.692, 0.902, -5.37], [-3.076, 3.549, -5.355], [-4.612, 0.902, -5.37], [-10.771, 4.43, -4.725], [-12.303, 1.774, -4.722], [-7.694, 4.445, -4.729], [-9.23, 1.777, -4.722], [-4.609, 4.445, -4.729], [-6.152, 1.777, -4.723], [-1.533, 4.43, -4.726], [-3.074, 1.777, -4.722], [-10.765, 4.44, -2.836], [-12.303, 1.776, -2.836], [-7.69, 4.44, -2.836], [-9.227, 1.776, -2.836], [-4.614, 4.44, -2.836], [-6.152, 1.776, -2.836], [-1.538, 4.44, -2.836], [-3.076, 1.776, -2.836], [-9.227, 5.327, -2.205], [-10.765, 2.664, -2.205], [-6.152, 5.327, -2.205], [-7.69, 2.664, -2.205], [-3.076, 5.327, -2.205], [-4.614, 2.664, -2.205], [0.0, 0.0, -2.205], [-1.538, 2.664, -2.205], [-9.227, 5.327, -0.312], [-10.765, 2.664, -0.312], [-6.152, 5.327, -0.312], [-7.69, 2.664, -0.312], [-3.076, 5.327, -0.312], [-4.614, 2.664, -0.312], [0.0, 0.0, -0.312], [-1.538, 2.664, -0.312], [-10.765, 4.44, 0.312], [-12.303, 1.776, 0.312], [-7.69, 4.44, 0.312], [-9.227, 1.776, 0.312], [-4.614, 4.44, 0.312], [-6.152, 1.776, 0.312], [-1.538, 4.44, 0.312], [-3.076, 1.776, 0.312], [-10.765, 4.44, 2.199], [-12.303, 1.776, 2.199], [-7.69, 4.44, 2.199], [-9.227, 1.776, 2.199], [-4.614, 4.44, 2.199], [-6.152, 1.776, 2.199], [-1.538, 4.44, 2.199], [-3.076, 1.776, 2.199], [-12.303, 3.552, 2.83], [-1.538, 0.888, 2.83], [-9.227, 3.552, 2.83], [-10.765, 0.888, 2.83], [-6.152, 3.552, 2.83], [-7.69, 0.888, 2.83], [-3.076, 3.552, 2.83], [-4.614, 0.888, 2.83], [-12.301, 3.555, 4.719], [-1.537, 0.89, 4.724], [-9.221, 3.551, 4.729], [-10.764, 0.89, 4.726], [-6.153, 3.552, 4.734], [-7.69, 0.888, 4.729], [-3.081, 3.553, 4.725], [-4.614, 0.889, 4.727], [-10.759, 4.438, 5.341], [-12.302, 1.783, 5.344], [-7.687, 4.444, 5.364], [-9.226, 1.775, 5.355], [-4.618, 4.444, 5.358], [-6.152, 1.773, 5.354], [-1.54, 4.438, 5.335], [-3.076, 1.777, 5.348], [-10.76, 4.434, 7.226], [-1.538, 4.432, 7.216], [-12.3, 1.788, 7.232], [-9.226, 1.776, 7.248], [-6.152, 1.773, 7.244], [-3.076, 1.775, 7.238], [-7.688, 4.449, 7.265], [-4.619, 4.45, 7.255], [-12.303, 5.326, 7.817], [-1.542, 2.666, 7.866], [-4.62, 2.667, 7.862], [-7.683, 2.666, 7.876], [-9.242, 5.326, 7.886], [-10.759, 2.667, 7.879], [-3.061, 5.321, 7.863], [-6.153, 5.339, 7.918], [-12.308, 5.323, 9.671], [-7.679, 2.675, 9.755], [-4.619, 2.67, 9.745], [-9.274, 5.319, 9.796], [-1.548, 2.652, 9.786], [-3.033, 5.306, 9.763], [-10.755, 2.654, 9.803], [-6.15, 5.351, 9.863], [-12.305, 1.737, 10.363], [-7.722, 4.444, 10.428], [-3.1, 1.753, 10.372], [-10.849, 4.43, 10.439], [-9.196, 1.772, 10.419], [-4.574, 4.442, 10.421], [-1.469, 4.427, 10.43], [-6.147, 1.835, 10.487], [-12.335, 4.066, 12.447], [-3.767, 1.405, 12.573], [-3.963, 4.027, 12.625], [-12.376, 1.461, 12.666], [-8.258, 4.355, 12.716], [-8.421, 1.627, 12.716], [-6.219, 2.436, 12.882], [-10.285, 2.733, 13.899], [-6.008, 5.287, 13.843], [-2.0, 2.777, 14.064], [-1.994, 5.4, 14.018], [-10.473, 5.397, 14.003], [-8.196, 1.286, 15.154], [-4.126, 1.4, 15.35], [-4.11, 4.054, 15.409], [-12.297, 4.063, 15.424], [-8.188, 3.959, 15.387], [-12.313, 1.408, 15.478], [-6.158, 2.701, 16.672], [-10.221, 2.698, 16.733], [-2.087, 2.718, 16.834], [-6.156, 5.379, 16.713], [-10.254, 5.371, 16.801], [-2.071, 5.388, 16.825], [-4.104, 4.044, 18.225], [-8.19, 4.052, 18.141], [-12.337, 4.033, 18.228], [-4.105, 1.378, 18.224], [-8.192, 1.387, 18.091], [-12.338, 1.369, 18.275], [-6.122, 5.381, 19.586], [-10.297, 5.381, 19.607], [-2.064, 5.375, 19.671], [-6.146, 2.71, 19.536], [-10.27, 2.712, 19.544], [-2.067, 2.701, 19.695]]}, "structure_relaxed_in_r2scan": {"lattice_angstrom": [[0.0, 5.327, 0.0], [-12.303, 0.0, 0.0], [4.088, 3.222, 34.989]], "species": ["Pd", "Pd", "Pd", "Pd", "Pd", "Pd", "Sc", "Sc", "Sc", "Pd", "Pd", "Pd", "Pd", "Pd", "Pd", "Pd", "Pd", "Pd", "Si", "Si", "Si", "Si", "Si", "Si", "Si", "C", "C", "C", "C", "C", "C", "C", "C", "Si", "Si", "Si", "Si", "Si", "Si", "Si", "Si", "C", "C", "C", "C", "C", "C", "C", "C", "Si", "Si", "Si", "Si", "Si", "Si", "Si", "Si", "C", "C", "C", "C", "C", "C", "C", "C", "Si", "Si", "Si", "Si", "Si", "Si", "Si", "Si", "C", "C", "C", "C", "C", "C", "C", "C", "Si", "Si", "Si", "Si", "Si", "Si", "Si", "Si", "C", "C", "C", "C", "C", "C", "C", "C", "Si", "Si", "Si", "Si", "Si", "Si", "Si", "Si", "C", "C", "C", "C", "C", "C", "C", "C", "Si", "Si", "Si", "Si", "Si", "Si", "Si", "Si", "C", "C", "C", "C", "C", "C", "C", "C", "Si", "Si", "Si", "Si", "Si", "Si", "Si", "Si", "C", "C", "C", "C", "C", "C", "C", "C", "Si", "Si", "Si", "Si", "Si", "Si", "Si", "Si", "Pd", "Pd", "Pd", "Pd", "Pd", "Si", "Pd", "Pd", "Sc", "Pd", "Sc", "Sc", "Pd", "Pd", "Pd", "Pd", "Pd", "Pd", "Sc", "Sc", "Sc", "Pd", "Pd", "Pd", "Pd", "Pd", "Pd", "Pd", "Pd", "Pd", "Sc", "Sc", "Sc", "Pd", "Pd", "Pd"], "cartesian_positions_angstrom": [[0.002, 0.826, -14.107], [0.003, 3.477, -14.075], [-8.214, 0.826, -13.94], [-4.094, 0.826, -13.94], [-8.252, 3.472, -13.884], [-4.054, 3.477, -13.866], [-10.351, 4.869, -12.774], [-1.95, 4.869, -12.774], [-6.154, 4.759, -12.659], [-10.478, 2.106, -12.515], [-6.15, 2.183, -12.414], [-1.821, 2.108, -12.51], [-4.129, 0.831, -11.138], [-8.167, 0.834, -11.14], [-12.302, 3.734, -11.164], [-8.782, 3.471, -11.017], [-3.522, 3.471, -11.016], [-0.003, 1.239, -9.992], [-6.147, 1.616, -9.891], [-2.485, 1.75, -9.711], [-9.818, 1.746, -9.714], [-10.631, 4.646, -9.771], [-1.674, 4.646, -9.772], [-7.322, 4.544, -9.638], [-4.981, 4.544, -9.636], [-6.152, 1.805, -7.942], [-3.016, 1.789, -7.873], [-9.289, 1.788, -7.875], [-10.743, 4.452, -7.886], [-1.561, 4.452, -7.886], [-12.304, 1.748, -7.846], [-4.621, 4.457, -7.817], [-7.683, 4.457, -7.819], [-12.304, 3.532, -7.318], [-7.709, 0.923, -7.274], [-4.595, 0.923, -7.273], [-3.067, 3.557, -7.245], [-9.237, 3.556, -7.247], [-1.514, 0.889, -7.204], [-10.791, 0.889, -7.205], [-6.152, 3.562, -7.206], [-12.303, 3.553, -5.383], [-1.537, 0.884, -5.324], [-9.229, 3.557, -5.351], [-10.767, 0.884, -5.324], [-6.152, 3.553, -5.332], [-7.692, 0.907, -5.366], [-3.075, 3.557, -5.35], [-4.612, 0.907, -5.365], [-10.772, 4.437, -4.726], [-12.303, 1.781, -4.723], [-7.695, 4.45, -4.728], [-9.23, 1.782, -4.722], [-4.609, 4.449, -4.728], [-6.152, 1.781, -4.722], [-1.531, 4.437, -4.725], [-3.074, 1.782, -4.722], [-10.765, 4.44, -2.836], [-12.303, 1.776, -2.836], [-7.69, 4.44, -2.836], [-9.227, 1.776, -2.836], [-4.614, 4.44, -2.836], [-6.152, 1.776, -2.836], [-1.538, 4.44, -2.836], [-3.076, 1.776, -2.836], [-9.227, 5.327, -2.205], [-10.765, 2.664, -2.205], [-6.152, 5.327, -2.205], [-7.69, 2.664, -2.205], [-3.076, 5.327, -2.205], [-4.614, 2.664, -2.205], [0.0, 0.0, -2.205], [-1.538, 2.664, -2.205], [-9.227, 5.327, -0.312], [-10.765, 2.664, -0.312], [-6.152, 5.327, -0.312], [-7.69, 2.664, -0.312], [-3.076, 5.327, -0.312], [-4.614, 2.664, -0.312], [0.0, 0.0, -0.312], [-1.538, 2.664, -0.312], [-10.765, 4.44, 0.312], [-12.303, 1.776, 0.312], [-7.69, 4.44, 0.312], [-9.227, 1.776, 0.312], [-4.614, 4.44, 0.312], [-6.152, 1.776, 0.312], [-1.538, 4.44, 0.312], [-3.076, 1.776, 0.312], [-10.765, 4.44, 2.199], [-12.303, 1.776, 2.199], [-7.69, 4.44, 2.199], [-9.227, 1.776, 2.199], [-4.614, 4.44, 2.199], [-6.152, 1.776, 2.199], [-1.538, 4.44, 2.199], [-3.076, 1.776, 2.199], [-12.303, 3.552, 2.83], [-1.538, 0.888, 2.83], [-9.227, 3.552, 2.83], [-10.765, 0.888, 2.83], [-6.152, 3.552, 2.83], [-7.69, 0.888, 2.83], [-3.076, 3.552, 2.83], [-4.614, 0.888, 2.83], [-12.301, 3.558, 4.715], [-1.536, 0.893, 4.725], [-9.219, 3.554, 4.725], [-10.762, 0.891, 4.724], [-6.15, 3.554, 4.732], [-7.687, 0.891, 4.726], [-3.08, 3.554, 4.725], [-4.612, 0.89, 4.726], [-10.758, 4.438, 5.342], [-12.298, 1.787, 5.344], [-7.685, 4.448, 5.362], [-9.224, 1.778, 5.354], [-4.616, 4.446, 5.362], [-6.149, 1.776, 5.356], [-1.539, 4.44, 5.338], [-3.075, 1.779, 5.352], [-10.758, 4.437, 7.223], [-1.535, 4.438, 7.216], [-12.295, 1.792, 7.229], [-9.221, 1.78, 7.245], [-6.145, 1.78, 7.246], [-3.073, 1.781, 7.244], [-7.685, 4.456, 7.259], [-4.612, 4.453, 7.262], [-12.298, 5.332, 7.816], [-1.534, 2.671, 7.867], [-4.614, 2.673, 7.876], [-7.678, 2.675, 7.871], [-9.24, 5.329, 7.886], [-10.752, 2.67, 7.88], [-3.054, 5.327, 7.873], [-6.15, 5.347, 7.918], [-12.297, 5.342, 9.664], [-7.67, 2.687, 9.748], [-4.614, 2.69, 9.772], [-9.264, 5.326, 9.794], [-1.534, 2.668, 9.784], [-3.026, 5.324, 9.776], [-10.744, 2.664, 9.805], [-6.151, 5.368, 9.857], [-12.294, 1.75, 10.368], [-7.712, 4.453, 10.429], [-3.08, 1.776, 10.384], [-10.842, 4.447, 10.453], [-9.185, 1.778, 10.391], [-4.58, 4.476, 10.436], [-1.454, 4.449, 10.435], [-6.147, 1.843, 10.494], [-12.341, 4.025, 12.441], [-3.827, 1.352, 12.555], [-3.996, 3.988, 12.633], [-12.365, 1.397, 12.666], [-8.287, 4.337, 12.718], [-8.448, 1.586, 12.676], [-6.274, 2.428, 12.923], [-10.285, 2.706, 13.885], [-6.068, 5.23, 13.879], [-2.017, 2.739, 13.999], [-2.014, 5.37, 14.002], [-10.474, 5.347, 14.03], [-8.18, 1.322, 15.124], [-4.154, 1.374, 15.317], [-4.106, 4.019, 15.396], [-12.325, 4.03, 15.394], [-8.216, 3.979, 15.394], [-12.33, 1.378, 15.459], [-6.156, 2.693, 16.709], [-10.249, 2.688, 16.744], [-2.076, 2.7, 16.823], [-6.163, 5.366, 16.693], [-10.257, 5.36, 16.775], [-2.08, 5.369, 16.794], [-4.114, 4.047, 18.204], [-8.19, 4.042, 18.144], [-12.335, 4.034, 18.205], [-4.113, 1.378, 18.182], [-8.193, 1.377, 18.064], [-12.337, 1.366, 18.251], [-6.136, 5.372, 19.566], [-10.293, 5.37, 19.588], [-2.069, 5.371, 19.634], [-6.149, 2.696, 19.525], [-10.271, 2.7, 19.531], [-2.074, 2.698, 19.659]]}}], "notes_on_the_results": {"notes": ["the search could add or remove atoms at the chemical potentials given, as if from a reservoir, and the interface energy includes what that gained; had the two crystals been their only source, with pure elements left over, the same cells would give 2.17 J/m², or less if those elements reacted in turn"]}, "run_times": ["structure search with the learned potential PET-MAD, 3 runs (74 to 222 atoms): 297 to 1,032 s each on 16 vCPUs (AMD EPYC, Intel Xeon).", "r²SCAN relaxation in our DFT code, 2 runs (189 to 222 atoms): 362 to 1,222 s each on 16 vCPUs (Intel Xeon).", "r²SCAN single point in our DFT code (222 atoms): 866 s on 16 vCPUs (AMD EPYC).", "r²SCAN single point in our DFT code (189 atoms): 159 s on 16 vCPUs (AMD EPYC)."]}